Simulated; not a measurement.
{"series": "CH3C(N)N* → CH3CN* + N*, on the clean faces of conductors", "what_changes": "the face", "about": "These values are gathered from the members' own records, and the series may have further members that aren't given here. A pair of members is compared in the methods that have both. The methods disagree on it if two put it in opposite orders, each by more than any stated margin, and it's otherwise too close to tell if one is within that margin. Signs are counted likewise. A percentage is null where the mean size is within the margin. Agreement between methods doesn't show that they're right.", "quantities": [{"quantity": "the reaction's energy, in eV", "methods_and_checks": ["Plane-wave PAW DFT. rev-vdW-DF2 made the structures and vibrations, from starts that learned potentials proposed, and r²SCAN+rVV10, optB88-vdW and RPBE are single points on those structures. optB88-vdW is close kin to rev-vdW-DF2, so their agreement shows little, and RPBE has no dispersion, so it binds large fragments too weakly. A star marks what is adsorbed. Each fragment is alone in its cell on a clean face, where a film that grows is crowded and rough. Energies are electronic, with no zero-point energy unless they say so. Against 9 binding energies of H, O and small molecules on Ru, Rh and Ir, derived from measurements, the mean absolute error was 0.33 eV (29% of the mean size) in rev-vdW-DF2, 0.49 (43%) in r²SCAN+rVV10, 0.33 (29%) in optB88-vdW and 0.29 (25%) in RPBE. In rev-vdW-DF2, all of them were too strong. RPBE's error is mostly that of NH₃ and two alkanes, which it binds too weakly or not at all. In rev-vdW-DF2, 7 differences between them of over 0.2 eV (0.61 on average) were 25% off, and 100% had the right sign. So rev-vdW-DF2 missed our pass mark (0.2 eV and 25%, with differences under 50% off and 85% right in sign). Trends between faces are barely tested. No measured case had a halogen, a precursor or a large ligand, or was on Mo or a compound."], "members": [{"member": "Co(0001)", "rev-vdW-DF2": -0.34, "r²SCAN+rVV10": -0.01, "optB88-vdW": -0.33, "RPBE": -0.22}, {"member": "CoAl(110)", "rev-vdW-DF2": -0.44, "r²SCAN+rVV10": -0.68, "optB88-vdW": -0.37, "RPBE": -0.32}], "agreement": {"margin": 0.05, "all methods but RPBE": {"on_each_member's_sign": {"agree": 1, "disagree": 0, "too_close_to_tell": 1}, "on_each_pair's_order": {"agree": 0, "disagree": 0, "too_close_to_tell": 1}}, "all methods": {"on_each_member's_sign": {"agree": 1, "disagree": 0, "too_close_to_tell": 1}, "on_each_pair's_order": {"agree": 0, "disagree": 0, "too_close_to_tell": 1}}, "r²SCAN+rVV10 against rev-vdW-DF2": {"on_each_member's_sign": {"agree": 1, "disagree": 0, "too_close_to_tell": 1}, "on_each_pair's_order": {"agree": 1, "disagree": 0}, "mean_difference": 0.045, "mean_absolute_difference_as_percent_of_the_mean_size": 73.1, "mean_absolute_difference_in_changes_between_members_as_percent_of_their_mean_size": 570.0}, "optB88-vdW against rev-vdW-DF2": {"on_each_member's_sign": {"agree": 2, "disagree": 0}, "on_each_pair's_order": {"agree": 0, "disagree": 0, "too_close_to_tell": 1}, "mean_difference": 0.04, "mean_absolute_difference_as_percent_of_the_mean_size": 10.3, "mean_absolute_difference_in_changes_between_members_as_percent_of_their_mean_size": 60.0}, "RPBE against rev-vdW-DF2": {"on_each_member's_sign": {"agree": 2, "disagree": 0}, "on_each_pair's_order": {"agree": 1, "disagree": 0}, "mean_difference": 0.12, "mean_absolute_difference_as_percent_of_the_mean_size": 30.8, "mean_absolute_difference_in_changes_between_members_as_percent_of_their_mean_size": 0.0}}}, {"quantity": "the barrier, as the rise from the reactants to the highest of them, the top and the products, in eV", "methods_and_checks": ["Plane-wave PAW DFT. rev-vdW-DF2 made the structures and vibrations, from starts that learned potentials proposed, and r²SCAN+rVV10, optB88-vdW and RPBE are single points on those structures. optB88-vdW is close kin to rev-vdW-DF2, so their agreement shows little, and RPBE has no dispersion, so it binds large fragments too weakly. A star marks what is adsorbed. Each fragment is alone in its cell on a clean face, where a film that grows is crowded and rough. Energies are electronic, with no zero-point energy unless they say so. Against 15 barriers of small molecules on Ru, Rh, Ir and NiAl, derived from measurements (three are those of functionals that match molecular beams, one of them RPBE), the mean absolute error was 0.41 eV (46% of the mean size) in rev-vdW-DF2, 0.50 (55%) in r²SCAN+rVV10, 0.35 (39%) in optB88-vdW and 0.16 (18%) in RPBE. On average rev-vdW-DF2 put the 7 from the gas 0.56 eV (77%) too low, the 5 splittings on the surface 0.29 eV (31%) too low and the 3 recombinations 0.28 eV (22%) too high. In rev-vdW-DF2, 29 differences between them of over 0.2 eV (0.87 on average) were 58% off, and 86% had the right sign. So rev-vdW-DF2 missed our pass mark (0.2 eV and 25%, with differences under 50% off and 85% right in sign). RPBE met it. Trends between faces are barely tested. No measured case had a halogen, a precursor or a large ligand, or was on Mo or a silicide."], "members": [{"member": "Co(0001)", "note": "The top had the program's warning on its electronic state: unconfirmed state.", "rev-vdW-DF2": 0.81, "r²SCAN+rVV10": 1.06, "optB88-vdW": 0.78, "RPBE": 0.84}, {"member": "CoAl(110)", "rev-vdW-DF2": 1.26, "r²SCAN+rVV10": 1.21, "optB88-vdW": 1.23, "RPBE": 1.25}], "agreement": {"margin": 0.05, "all methods but RPBE": {"on_each_member's_sign": {"agree": 2, "disagree": 0}, "on_each_pair's_order": {"agree": 1, "disagree": 0}}, "all methods": {"on_each_member's_sign": {"agree": 2, "disagree": 0}, "on_each_pair's_order": {"agree": 1, "disagree": 0}}, "r²SCAN+rVV10 against rev-vdW-DF2": {"on_each_member's_sign": {"agree": 2, "disagree": 0}, "on_each_pair's_order": {"agree": 1, "disagree": 0}, "mean_difference": 0.1, "mean_absolute_difference_as_percent_of_the_mean_size": 14.5, "mean_absolute_difference_in_changes_between_members_as_percent_of_their_mean_size": 66.7}, "optB88-vdW against rev-vdW-DF2": {"on_each_member's_sign": {"agree": 2, "disagree": 0}, "on_each_pair's_order": {"agree": 1, "disagree": 0}, "mean_difference": -0.03, "mean_absolute_difference_as_percent_of_the_mean_size": 2.9, "mean_absolute_difference_in_changes_between_members_as_percent_of_their_mean_size": 0.0}, "RPBE against rev-vdW-DF2": {"on_each_member's_sign": {"agree": 2, "disagree": 0}, "on_each_pair's_order": {"agree": 1, "disagree": 0}, "mean_difference": 0.01, "mean_absolute_difference_as_percent_of_the_mean_size": 1.9, "mean_absolute_difference_in_changes_between_members_as_percent_of_their_mean_size": 8.9}}}]}